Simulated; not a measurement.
{"formula": "PrPt", "space_group": "Cmcm", "property": "plasma frequency and Fermi velocity", "method": {"name": "r²SCAN", "program": "Our DFT code and BoltzTraP2 26.3.1", "known_error": "In our tests on 28 metals, its plasma frequencies missed the measured ones by 13% in the median and were mostly too high, most of all in the magnets Fe and FeSn, at 1.7 and 2.6 times the measured."}, "notes": ["BoltzTraP2 interpolated the bands from 342 irreducible k-points. The sums over the Fermi surface are at 300 K, without spin–orbit coupling. The plasma frequency is Drude's, unscreened. All electrons are taken to have one mean free path λ, which isn't calculated. Correlations that make electrons heavier are left out.", "The remaining notes are on the crystal's structure and ground state.", "Pr is calculated as trivalent, with its 4f electrons held in the core, so their moment and levels are left out. Its PAW file is pslibrary's, regenerated with an added f projector that was set by agreement with VASP.", "The ground state's values with spin–orbit coupling are our DFT code's without it, plus the changes that VASP finds in r²SCAN, since our DFT code can't add it with our PAW files that hold 4f electrons in the core."], "caution": "The crystal's structure or ground state is in some doubt; see the notes after the results.", "structure": {"cell": {"a": 3.955, "b": 10.936, "c": 4.563}, "sites": [["Pr", "4c", 0, 0.137, 0.25], ["Pt", "4c", 0, 0.4126, 0.25]], "relaxed_in": "r²SCAN", "starting_structure": "a calculated one from the Materials Project"}, "values": {"plasma_frequency_eV": 5.22, "rms_fermi_velocity_1e5_m_per_s": 6.38, "resistivity_times_mean_free_path_1e-16_ohm_m2": 11.9, "lowest_plasma_frequency_eV": 4.1, "highest_plasma_frequency_eV": 6.02, "resistivity_times_mean_free_path_along_best_axis_1e-16_ohm_m2": 9.06, "resistivity_times_mean_free_path_along_worst_axis_1e-16_ohm_m2": 18.9}, "ground_state": {"method": "r²SCAN", "program": "our DFT code", "energy_above_hull_meV_per_atom": 5, "magnetic_order_without_4f_moments": "none"}, "notes_on_the_results": {"notes": ["The plasma frequency is 6.02 eV along c, 5.35 along a and 4.10 along b, with a root mean square of 5.22.", "The resistivity times λ is 9.06 × 10⁻¹⁶ Ω m² along c, 11.3 along a and 18.9 along b, with a harmonic mean of 11.9.", "The remaining notes are on the crystal's structure and ground state.", "The crystal lies 5 meV per atom above another structure of this formula, one from the Materials Project in space group Pnma."]}, "run_times": {"this_property": ["Our DFT code, r²SCAN single point with band energies, 3 runs (4 atoms, 480 k-points): from 8 s (bands at 342 k-points) to 10 s (bands at 320 k-points) on 4 vCPUs (AMD EPYC), summing to 28 s.", "BoltzTraP2, band interpolation and Boltzmann transport, 2 runs (4 atoms): 6 s (3 bands, 136 irreducible k-points) and 6 s (4 bands, 342 irreducible k-points) on 4 vCPUs (Intel Xeon).", "Together these used 2.7 vCPU-minutes."]}}